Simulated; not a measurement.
{"formula": "Ca8Cu2Ga", "space_group": "Cm", "property": "orbital make-up of the electronic states", "method": {"name": "r²SCAN, with Löwdin's projections of the states", "program": "our DFT code", "known_error": "In our tests on 61 crystals, our DFT code and VASP agreed within 0.05 eV on a centre and 1 point on a share nine times in ten, but another choice of orbitals often changes a share by 10 to 60% of itself, and typically moves a centre by 0.1 eV, or by 0.3 for an early metal's d and 0.7 for a metal's p."}, "notes": ["Our DFT code projects the states on free atoms' orbitals, made orthogonal by Löwdin's method, and our own script averages over energy, so counts and shares are approximate.", "A shell's centre is the mean energy of the middle 80% of its filled states, over all its element's atoms, and its marks are the means around their 10% and 90% points. Its count includes its share of the bonds, so a formally empty shell has one too.", "Energies are from the Fermi level, and states are counted down to −12 eV, or −17 for Ga 4s and Ga 4p. A shell may have gaps between its marks, so its centre is a mean and needn't be a level. Weight in a distant band can pull a mark far out, and the centre too.", "Densities of states are of both spins, and are converged to about 5%, except beside narrow peaks and in dips. Those at the Fermi level are averaged over about 0.1 eV, so beside a steep edge they take in its tail.", "The rest of the states lies in shells that aren't named, such as most elements' outer s, or in no orbital, as between the atoms. Most metals' empty p shells aren't projected on, so their neighbours' counts and shares take in part of that weight.", "The empty d shell of Ca is projected on for the shares, and not for the counts.", "The d shell of Ca is wide enough to take in part of the neighbours' states, so its weight at the Fermi level can be too high."], "structure": {"cell": {"a": 9.182, "b": 13.509, "c": 5.766, "beta": 105.04}, "sites": [["Ca", "2a", 0, 0, 0], ["Ca", "2a", 0.2652, 0, 0.6254], ["Ca", "4b", 0.1304, 0.2664, 0.8104], ["Ca", "4b", 0.3289, 0.3697, 0.3942], ["Ca", "4b", 0.4356, 0.1301, 0.2164], ["Cu", "4b", 0.1338, 0.1849, 0.3129], ["Ga", "2a", 0.6314, 0, 0.8832]], "relaxed_in": "r²SCAN", "starting_structure": "a calculated one from the Alexandria database"}, "values": {"filled_shells": {"Cu 3d": {"electrons_per_atom": 9.9, "centre_eV": -2.97, "lower_mark_eV": -3.1, "upper_mark_eV": -2.9}, "Ga 4s": {"electrons_per_atom": 1.7, "centre_eV": -5.63, "lower_mark_eV": -6.1, "upper_mark_eV": -2.7}, "Ga 4p": {"electrons_per_atom": 3.7, "centre_eV": -1.13, "lower_mark_eV": -2.2, "upper_mark_eV": -0.3}}, "states_at_the_fermi_level_per_eV_per_atom": 0.59, "mean_states_per_eV_per_atom_in_ranges_from_the_fermi_level": {"−1.5 to 0 eV": 0.59, "−0.3 to 0 eV": 0.64, "0 to 0.3 eV": 0.67, "0 to 1.5 eV": 1.04}, "shares_at_the_fermi_level_percent": {"Ca 3d": 58, "Ga 4p": 11, "Cu 3d": 1, "the rest": 30}, "states_at_the_fermi_level_per_eV_per_atom_of_its_element": {"Ca 3d": 0.47, "Cu 3d": 0.034, "Ga 4s": 0.016, "Ga 4p": 0.7}}, "ground_state": {"method": "r²SCAN", "program": "our DFT code", "energy_above_hull_meV_per_atom": 107, "magnetic_order": "none"}, "notes_on_the_results": {"notes": ["Within 1.5 eV of the Fermi level the density of states, per eV and atom and averaged over about 0.1 eV, is highest (1.33) at +1.35 eV. Within 1.5 eV of the Fermi level it is lowest (0.31) at the lower end of that range."]}, "run_times": {"this_property": ["Our DFT code, r²SCAN single point with density of states, 2 runs (11 atoms, 175 k-points, 972-point k-mesh for the density of states): 85 s to 2.0 min each on 16 vCPUs (AMD EPYC).", "Of these, the runs added for the analysis of the shells (methods run: r²SCAN) used 23 vCPU-minutes.", "Of these, the runs added for the analysis of the Fermi level (methods run: r²SCAN) used 32 vCPU-minutes.", "A calculation may also rest on runs that weren't added for it."]}}